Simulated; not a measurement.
{"formula": "Sb2S3", "space_group": "Pnma", "property": "relaxed structure and ground state", "method": {"name": "r²SCANh", "program": "dft", "in_general": "The crystal is relaxed with density functional theory in a plane-wave PAW code, using r²SCANh, a hybrid of r²SCAN with a tenth of exact exchange, with spin. DFT starts from a learned potential's guess (PET-MAD or PET-OMat) where that lies near the starting structure, and from the starting structure too where the guess goes far. A few collinear magnetic orders are tried wherever a moment survives, and the relaxation keeps the starting symmetry unless such an order lowers it. All this is at 0 K, for perfectly ordered crystals, without zero-point energy, spin–orbit coupling, a Hubbard U or long-range dispersion forces. Here r²SCAN relaxes each crystal first and searches its magnetic orders. r²SCANh then relaxes it again on a coarser k-mesh, and its energy is corrected to the usual mesh by the change that r²SCAN shows between the two. That leaves an error of about 2 meV per atom in an insulator, and up to 20 in a metal. Where both functionals give a crystal no moments and a gap of over 0.15 eV, and r²SCAN shows that the coarser mesh displaces its structure, that is corrected in the same way."}, "values": {"volume_Å3_per_atom": 25.91, "density_g_per_cm3": 4.35, "formation_energy_eV_per_atom": -0.295, "band_gap_eV": 2.0, "least_direct_gap_eV": 2.11, "magnetic_order": "none"}, "structure": {"cell": {"a": 11.82, "b": 3.828, "c": 11.452}, "sites": [["Sb", "4c", 0.036, 0.25, 0.1743], ["Sb", "4c", 0.3583, 0.25, 0.9658], ["S", "4c", 0.0481, 0.25, 0.6193], ["S", "4c", 0.1992, 0.25, 0.3126], ["S", "4c", 0.375, 0.25, 0.5635]], "relaxed_in": "r²SCANh", "starting_structure": "a measured one from the Crystallography Open Database", "before_relaxation": {"space_group": "Pnma", "cell": {"a": 11.314, "b": 3.837, "c": 11.234}, "sites": [["Sb", "4c", 0.0294, 0.25, 0.174], ["Sb", "4c", 0.3506, 0.25, 0.964], ["S", "4c", 0.0498, 0.25, 0.623], ["S", "4c", 0.2078, 0.25, 0.3081], ["S", "4c", 0.3751, 0.25, 0.5612]]}}, "measured": ["Measured at 293 K: a = 11.314 Å, b = 3.837 Å and c = 11.234 Å (Kyono et al., Physics and Chemistry of Minerals, 2002; COD 9007051). The relaxed volume is 6.2% larger. In the measured cell, the relaxed fractional coordinates put every atom within 0.11 Å of its measured place."], "notes_on_the_results": {"notes": ["Relaxed Sb₂S₃: space group Pnma, 20 atoms in the primitive cell, 25.91 Å³ per atom, 4.35 g/cm³", "Neighbours: Sb1 has 6 S (3 at 2.50 to 2.53 and 3 at 3.20 to 3.32 Å) [SbS₃ trigonal pyramid; 1 more S at 3.98 Å]. Sb2 has 5 S (1 at 2.45, 2 at 2.68 and 2 at 2.82 Å). S1 has 5 Sb (1 at 2.45, 2 at 2.82 and 2 at 3.20 Å). S2 has 3 Sb (1 at 2.50 and 2 at 2.68 Å). S3 has 3 Sb (2 at 2.53 and 1 at 3.32 Å, the nearest two 99° apart). The shortest Sb–Sb distance is 3.83 Å.", "The strongest bonds, judged by their lengths, form chains, and the shortest contact between those is Sb–S at 3.32 Å.", "Formation energy: −0.295 eV per atom, from rhombohedral Sb (space group R-3m) and orthorhombic S₈ (space group Fddd).", "Magnetism: no moments.", "r²SCAN had relaxed the crystal to 26.00 Å³ per atom.", "Band gap (r²SCANh): 2.00 eV, indirect, from Γ to the zone-boundary point k = (0, 0, 0.5). At their nearest, the two edges' k-points lie 0.27 Å⁻¹ apart. The least direct gap is 2.11 eV, at a point near k = (0, 0, 0.44). On this structure r²SCAN's gap is 1.57 eV, and its least direct gap is 1.64 eV. Here k is in the reciprocal axes of the conventional cell."]}, "run_times": {"this_calculation": ["r²SCAN single point, 2 runs (20 atoms): 31 s (12 k-points) and 47 s (20 k-points, spin-polarised) on 4 vCPUs (Intel Xeon).", "r²SCAN single point (20 atoms, 90 k-points): 9 s on 16 vCPUs (Intel Xeon).", "r²SCAN relaxation, 2 runs (20 atoms): 41 s (90 k-points, 2 steps) and 2.2 min (20 k-points, 8 steps) on 16 vCPUs (Intel Xeon).", "r²SCANh relaxation (20 atoms, 12 k-points, 7 steps): 17 min on 16 vCPUs (Intel Xeon).", "r²SCAN single point with band energies, 2 runs (20 atoms, 20 k-points): 9 s (bands at 21 k-points) and 29 s (bands at 59 k-points) on 16 vCPUs (Intel Xeon).", "r²SCAN single point with band energies, 3 runs (20 atoms, 20 k-points): from 15 s (bands at 4 k-points) to 54 s (bands at 15 k-points) on 4 vCPUs (Intel Xeon), summing to 91 s.", "r²SCANh single point with band energies (20 atoms, 24 k-points, bands at 2 k-points): 67 s on 32 vCPUs (Intel Xeon).", "Together these used 6.3 vCPU-hours."]}}